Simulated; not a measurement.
{"material": "amorphous H₄₀Si₃₇B₁₈C₅ at 2.195 g/cm³", "nominal_atomic_percent": {"B": 18.0, "C": 5.0, "H": 40.0, "Si": 37.0}, "how_its_cells_were_made": "Learned potentials (NEPs) cooled 6 melts of about 139 atoms (starting temperature 2100 to 2400 K) at 4.7 to 20 K/ps, at the stated density. Of several coolings of each, the amorphous one of lowest energy was annealed by the learned potential PET-MAD. The amorphous ones were 6 from NEP89. VASP, in r²SCAN+rVV10 without spin, then relaxed each glass's atoms at 0 K. Springs hindered gas molecules from forming while it was hot. The density is an input. So fast a quench leaves far more dangling bonds than a real film has, and the composition may really crystallise or unmix.", "caution": "Some of these results are doubtful; see the notes after them.", "remarks": ["Some of these results are doubtful; see the notes after them."], "cell": "Number 6 of 6. One cell's values scatter about the glass's.", "atoms_in_the_cell": {"B": 25, "C": 7, "H": 57, "Si": 53}, "structure": {"method": "A learned potential's quench, last relaxed in r²SCAN+rVV10 by our DFT code.", "cubic_cell_side_angstrom": 11.286, "positions_angstrom": {"B": [[8.09, 2.56, 1.43], [2.39, 6.07, 0.89], [4.01, 5.87, 6.49], [6.89, 9.37, 4.97], [8.27, 10.59, 5.29], [6.27, 7.68, 5.47], [9.51, 10.27, 6.41], [5.6, 8.06, 2.06], [6.31, 7.75, 0.47], [5.04, 8.87, 0.62], [10.37, 0.42, 0.52], [6.91, 10.61, 6.33], [8.45, 5.37, 0.5], [5.17, 7.99, 10.43], [1.02, 2.4, 10.17], [2.63, 9.01, 8.74], [5.05, 7.3, 6.77], [9.16, 3.29, 2.6], [10.41, 7.05, 11.06], [10.87, 1.66, 10.78], [8.39, 0.41, 6.61], [2.46, 6.44, 10.54], [9.25, 3.86, 0.99], [6.75, 6.84, 6.96], [5.26, 1.93, 7.7]], "C": [[7.59, 10.44, 1.93], [9.04, 6.27, 10.66], [10.61, 0.14, 2.02], [7.53, 10.69, 9.88], [5.19, 1.21, 0.07], [10.18, 8.22, 0.85], [7.65, 7.58, 7.99]], "H": [[11.09, 8.78, 1.08], [7.1, 8.08, 8.79], [8.28, 6.99, 10.34], [7.83, 0.14, 10.61], [6.05, 7.06, 4.47], [5.17, 10.43, 8.41], [9.36, 9.3, 7.08], [9.21, 5.6, 9.8], [6.87, 9.95, 7.32], [4.86, 1.03, 1.09], [6.16, 11.25, 3.73], [10.38, 9.41, 3.71], [7.4, 9.73, 10.38], [9.35, 7.93, 5.35], [2.65, 1.59, 1.13], [4.92, 5.24, 10.98], [7.72, 0.73, 7.56], [2.73, 7.99, 8.13], [1.9, 7.53, 10.34], [4.76, 8.11, 7.59], [10.93, 1.3, 8.08], [7.9, 1.73, 9.26], [8.02, 11.23, 2.53], [9.47, 8.95, 0.44], [8.3, 10.61, 9.13], [8.29, 1.44, 1.09], [5.82, 1.1, 8.34], [5.47, 8.69, 9.52], [4.67, 0.52, 10.69], [5.93, 11.27, 6.16], [6.6, 10.98, 9.41], [0.31, 0.46, 2.35], [8.13, 6.25, 4.14], [8.28, 8.0, 2.98], [9.72, 7.91, 1.79], [8.44, 11.18, 4.27], [6.25, 0.98, 0.01], [3.29, 11.12, 0.77], [9.88, 0.68, 2.62], [4.52, 10.78, 2.49], [9.32, 11.12, 7.41], [9.65, 10.95, 11.22], [8.31, 10.17, 1.17], [6.71, 10.83, 1.43], [7.41, 8.32, 5.55], [8.3, 8.32, 7.54], [3.85, 3.6, 0.49], [8.3, 6.84, 8.46], [9.74, 3.64, 11.19], [10.01, 1.76, 9.95], [10.48, 10.37, 2.27], [9.24, 8.92, 9.34], [1.92, 2.86, 10.82], [4.25, 1.33, 3.0], [5.3, 10.01, 0.44], [4.96, 7.16, 2.55], [7.38, 8.23, 0.3]], "Si": [[1.65, 10.87, 4.54], [0.53, 3.67, 8.74], [2.12, 10.23, 0.61], [3.11, 4.61, 1.96], [0.19, 10.47, 6.32], [0.1, 3.34, 0.64], [7.86, 3.21, 9.12], [3.21, 8.6, 10.59], [0.9, 0.22, 10.32], [10.53, 8.18, 4.5], [10.83, 6.36, 3.17], [4.22, 9.36, 2.71], [9.16, 2.17, 6.01], [1.93, 2.61, 1.92], [2.63, 1.1, 8.93], [1.42, 5.79, 8.92], [1.56, 7.09, 2.31], [0.83, 9.8, 8.67], [3.06, 2.9, 5.16], [10.55, 8.28, 9.43], [4.76, 9.06, 4.97], [1.9, 9.36, 2.74], [4.93, 2.99, 10.9], [9.88, 5.57, 6.61], [6.59, 5.94, 1.21], [1.34, 1.82, 3.96], [11.27, 7.04, 7.64], [7.15, 8.99, 3.0], [0.59, 5.66, 0.07], [3.54, 10.76, 5.86], [2.89, 4.65, 7.62], [1.19, 3.33, 6.47], [0.01, 4.72, 4.93], [3.72, 10.48, 8.16], [3.11, 7.29, 5.42], [5.52, 1.28, 3.79], [6.36, 3.51, 7.35], [10.43, 2.71, 4.1], [1.04, 8.25, 6.0], [9.7, 3.63, 7.81], [7.85, 5.78, 5.58], [8.95, 5.28, 2.47], [0.94, 1.16, 7.35], [4.22, 4.91, 4.76], [7.44, 3.56, 5.27], [4.68, 1.45, 5.9], [2.05, 5.65, 4.04], [5.42, 5.57, 7.89], [3.99, 2.94, 8.78], [5.34, 4.64, 2.71], [6.87, 2.95, 3.05], [4.43, 6.23, 9.98], [7.15, 3.72, 0.03]]}}, "density": {"method": "It's an input.", "g_per_cm3": 2.2}, "pressure": {"method": "The static pressure at that density, in r²SCAN+rVV10 by our DFT code.", "known_error": "It was within 1.5 GPa of VASP's in 19 films. It depends on the quench, and isn't a prediction of a deposited film's stress.", "gpa": 7.7}, "thermal_conductivity": {"method": "Calculated by the harmonic theory of Allen and Feldman, in r²SCAN+rVV10 without spin, by our plane-wave PAW DFT code. That relaxed the cell's atoms again at its volume, to 0.003 eV/Å, and found its force constants by perturbation theory, at 500 eV and the k-point (¼, ¼, ¼). They were interpolated to 4×4×4 wavevectors. The long-ranged forces of the Born charges are left out in this cell, where the filled and empty levels at that k-point, which may be a defect's, lie within 0.5 eV, and the levels there are smeared by 0.05 eV. A mode's diffusivity sums its couplings to the others by the heat flux, and we gave that sum's delta function a Gaussian's standard deviation of 1.3 meV, which is four spacings of the lower half of the modes. The modes have Bose–Einstein statistics, and the structure is frozen at every temperature. Anharmonicity, the long free paths of sound waves, any electrons' heat and a film's interfaces are left out.", "known_error": "It failed its check, and can read far too low. For 17 films of silicon nitride, silicon and carbon at room temperature, it gave a median 0.7 of the measured value, and 0.4 to 1.0 for eight in ten. It told them apart no better than one constant does. Hydrogenated silicon came out at a third of the measured value, and a bulk diamond-like carbon at under a tenth. Three carbon films read 0.8 to 1.5 at room temperature, and 0.4 to 0.9 at 100 K.", "cautions": ["Some of these results are doubtful; see the notes after them."], "at_300_k_w_per_m_k": 0.68, "along_x_y_and_z_at_300_k_w_per_m_k": [0.673, 0.7, 0.668], "by_temperature_w_per_m_k": {"100 K": 0.393, "150 K": 0.52, "200 K": 0.597, "250 K": 0.647, "300 K": 0.68, "400 K": 0.72, "500 K": 0.742, "600 K": 0.755}, "notes_on_the_results": {"cautions": ["In this cell, halving or doubling the Gaussian changes the value at 100 K by 10%."]}}, "notes_on_the_results": {"caution": ["Some or all of this glass's cells have partly unmixed, into domains about as wide as a cell. So the values can depend on the cell's size, and needn't be a uniform glass's."], "remarks": ["The cells together hold free molecules, which a real film might lose: 2 C2H6, 1 C3H8, 2 CH4."]}, "run_times": ["r²SCAN+rVV10 relaxation, perturbation theory and Allen–Feldman sums in our DFT code (142 atoms): 1,438 s on 16 vCPUs (AMD EPYC)."]}